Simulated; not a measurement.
{"formula": "BaRu2Ge2", "space_group": "I4/mmm", "property": "optical response and colour of a metal", "method": {"name": "r²SCAN", "program": "dft", "known_error": "In our tests on 21 metals, its reflectance near 633 nm missed the measured one by 4 percentage points in the median, but by 19 to 28 in copper, TiN and AuAl₂, and in an earlier test by 38 in VN."}, "notes": ["The spectrum is that of independent particles, without local fields or spin–orbit coupling. The free electrons' damping isn't calculated, but taken as 0.1 eV. The transitions between bands are smeared by 0.1 eV, and their lifetimes, which would smooth peaks and dips, are left out.", "A reflectance is a flat surface's at normal incidence, and the colour is that of its mirror reflection in daylight. They and ε are means over polarisations. The film is free-standing and has that mean ε, and the sunlight is AM1.5G. The sphere is far smaller than the wavelength, and a value for a range is a mean over photon energy.", "The lowest plasmon is taken as the first energy at which ε₁ rises through zero with an ε₂ under 2, or under 5 if that zero is sharp. The strongest peak of energy loss can lie far higher. Over 8 eV ε₁ often grazes zero, so the plasmon can be many eV wide, and another zero could have counted. Its energy hasn't been tested against measurement."], "caution": "The crystal's structure or ground state is in some doubt; see the notes after the results.", "values": {"unscreened_plasma_energy_of_free_electrons_eV": 2.86, "least_unscreened_plasma_energy_over_polarisations_eV": 2.53, "polarisation_of_plasmon_and_onset": "across c", "lowest_plasmon_eV": 12.38, "interband_onset_eV": null, "reflectance_percent": {"450 nm": 40, "550 nm": 41, "633 nm": 38, "650 nm": 38}, "permittivity_at_633_nm": {"ε1": 6.6, "ε2": 12}, "interband_ε2": {"0.5 eV": 39, "0.75 eV": 24, "1 eV": 15, "1.25 eV": 11, "1.5 eV": 14, "2 eV": 12, "3 eV": 9.9, "5 eV": 5.9}, "colour_CIELAB": {"L*": 69, "a*": -1, "b*": 1, "C*": 1}, "sunlight_absorbed_by_an_opaque_piece_percent": 56, "daylight_through_a_10_nm_film_percent": 34, "width_of_hyperbolic_range_eV": 0.0, "absorption_of_a_small_sphere_in_water_um2_per_um3": {"400 to 700 nm": 15, "700 to 1350 nm": 8.3}, "mean_interband_ε2_from_800_to_2500_nm": 19}, "structure": {"cell": {"a": 4.374, "c": 11.131}, "sites": [["Ba", "2a", 0, 0, 0], ["Ru", "4d", 0, 0.5, 0.25], ["Ge", "4e", 0, 0, 0.3436]], "relaxed_in": "r²SCAN", "starting_structure": "a calculated one from the Alexandria database"}, "ground_state": {"method": "r²SCAN", "program": "dft", "energy_above_hull_meV_per_atom": 26, "magnetic_order": "none"}, "notes_on_the_results": {"notes": ["The free electrons' plasma energy is 2.86 eV (3.0 across c and 2.5 along c). The plasmon is given for light polarised across c, where the crystal conducts best. That polarisation's ε₁ first rises through zero at 0.89 eV, but with an ε₂ of 21 that is too damped to count as a plasmon. The lowest zero that is sharp, or has little loss, is the plasmon at 12.38 eV.", "Up to 8 eV, the mean ε₂ of the transitions between bands has a local peak of 40 at 0.5 eV. For light polarised across c, the ε₂ of the transitions between bands is already over 1 at 0.3 eV, the lowest energy that is looked at, so no onset is given. A clear window, in which it stays under 1 just above the plasmon, is looked for only where the plasmon lies under 5 eV.", "At 633 nm, by axis, ε is 7.9 + 15i across c and 4.2 + 6.1i along c. Depending on the polarisation, it reflects 43% across c and 27% along c, a contrast of 16 points.", "Between 0.5 and 5 eV, a small sphere of it in water absorbs with its most prominent peak at 4.95 eV, where its cross-section for each volume is 65 μm² per μm³ and ε is −0.73 + 5.0i for the polarisation that absorbs most. The sphere's plasmon needs ε₁ near −3.5 and a small ε₂.", "From 3.97 eV to 5.11 eV, ε₁ is negative for one polarisation and positive for another, and that is the widest of several such stretches. But to count as hyperbolic it has to be larger in size than ε₂ in both, and no such range is 0.05 eV wide. Within that stretch it comes nearest at 4.68 eV, where ε is −1.6 + 6.4i across c and 5.1 + 6.3i along c.", "The remaining notes are on the crystal's structure and ground state.", "The crystal lies 26 meV per atom above another structure of this formula, one from the Materials Project in space group Fddd."]}, "run_times": {"this_property": ["r²SCAN single point with independent-particle optics (5 atoms, 576 k-points, 82 bands, k·p interpolation between the k-points): 43 s on 4 vCPUs (AMD EPYC)."]}}